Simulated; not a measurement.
{"formula": "WCrB", "space_group": "Pmma", "property": "electric field gradients and quadrupole couplings", "method": {"name": "r²SCAN", "program": "dft", "known_error": "In our tests on 74 crystals, none a known magnet or with a U, 83 quadrupole couplings lay typically 10% from the measured ones, but small ones can be far off, and in four salts with nearly degenerate d orbitals Fe's Mössbauer splittings were mostly 1.6 to 3 times too large."}, "notes": ["The gradients are for atoms at rest. Vzz is the tensor's principal value of largest size. A coupling is the size of eQVzz/h, for the isotope's tabulated quadrupole moment Q (Stone, IAEA, INDC(NDS)-0833, 2021). A site's number counts its element's sites in the structure's order.", "Spin–orbit coupling is left out, which can move the gradients at and beside W. In our tests it moved some heavy elements' by next to nothing, and Bi's in Bi₂Se₃ by over half.", "We haven't compared a gradient at W1 and W2 with measurement, so the known error doesn't cover it.", "The gradients are those of the magnetic state, whose order, uneven filling of the orbitals or slight distortion can give a site a gradient or an asymmetry that the structure's symmetry forbids. Where it makes a site's atoms differ, the largest is given. An NQR line leaves out the hyperfine field of that order, which would split it.", "The remaining notes are on the crystal's structure and ground state.", "r²SCAN puts the magnetic metals Cr, Fe and Co too low in energy beside many of their compounds, so one that has been made can seem unstable, most of all where that element is among its competing phases.", "r²SCAN can give a metal moments that are too large, or that the real one lacks, and can choose the wrong order."], "caution": "Some of these results are doubtful; see the notes after them.", "structure": {"cell": {"a": 10.388, "b": 3.05, "c": 6.081}, "sites": [["W", "2e", 0.25, 0, 0.1516], ["W", "4i", 0.048, 0, 0.7689], ["Cr", "2f", 0.25, 0.5, 0.8023], ["Cr", "4j", 0.1222, 0.5, 0.4298], ["B", "2e", 0.25, 0, 0.5554], ["B", "4j", 0.0888, 0.5, 0.0548]], "relaxed_in": "r²SCAN", "starting_structure": "a calculated one from the Alexandria database"}, "values": {"sites": {"W1": {"Vzz_1e21_V_per_m2": 13.0, "asymmetry": 0.47}, "W2": {"Vzz_1e21_V_per_m2": 8.03, "asymmetry": 0.53}, "Cr1": {"Vzz_1e21_V_per_m2": -3.06, "asymmetry": 0.92, "isotope": "53Cr", "quadrupole_coupling_size_MHz": 11.1, "highest_NQR_line_MHz": 6.29}, "Cr2": {"Vzz_1e21_V_per_m2": -2.97, "asymmetry": 0.96, "isotope": "53Cr", "quadrupole_coupling_size_MHz": 10.8, "highest_NQR_line_MHz": 6.15}, "B1": {"Vzz_1e21_V_per_m2": -0.26, "asymmetry": 0.17, "Vzz_axis": "along b", "isotope": "11B", "quadrupole_coupling_size_MHz": 0.26, "highest_NQR_line_MHz": 0.131}, "B2": {"Vzz_1e21_V_per_m2": 0.42, "asymmetry": 0.79, "Vzz_axis": "towards a neighbouring B", "isotope": "11B", "quadrupole_coupling_size_MHz": 0.415, "highest_NQR_line_MHz": 0.228}}}, "ground_state": {"method": "r²SCAN", "program": "dft", "energy_above_hull_meV_per_atom": 29, "magnetic_order": "ferromagnetic", "kind_of_order_is_decided_in_this_method": false}, "notes_on_the_results": {"notes": ["By Löwdin's projections, B1's p orbital along the axis of Vzz holds 0.92 electrons, and the two across it 0.94 each on average; B2's p orbital along the axis of Vzz holds 0.85 electrons, and the two across it 0.95 each on average. These counts move charge from anions to cations, so they compare only between sites with like neighbours, and to about 0.03 electron. In our tests an imbalance of under 0.2 electron followed the gradient poorly.", "At W1, W2, Cr1 and Cr2, a coarser mesh of k-points may change the gradient by up to a quarter, or by 0.04 × 10²¹ V/m² where it is small.", "Where the asymmetry is near 1, Vzz's sign and axis say little.", "The remaining notes are on the crystal's structure and ground state.", "Another structure of this formula, one from Alexandria in space group Pnma, lies 13 meV per atom below the crystal.", "The magnetic order is undecided, since the lowest states are too close to rank with confidence."]}, "run_times": {"this_property": ["r²SCAN single point with electric field gradients, 2 runs (18 atoms, spin-polarised): 43 s (1,020 k-points) and 1.8 min (448 k-points) on 16 vCPUs.", "r²SCAN single point (18 atoms, 432 k-points, spin-polarised): 30 s on 16 vCPUs (AMD EPYC).", "Together these used 48 vCPU-minutes."]}}